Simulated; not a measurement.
{"formula": "Ra2BeSb2", "space_group": "Ibam", "property": "relaxed structure and formation energy", "method": {"name": "r²SCAN+rVV10", "program": "dft", "known_error": "On compounds with a large volume per atom in our tests, it missed measured formation enthalpies by 0.06 eV per atom and volumes by 1.7% on average."}, "notes": ["A learned potential took the relaxation's first steps, and DFT finished it. No distortion of lower symmetry was looked for, except any that an order of spins or orbitals brings, so the crystal may be unstable against one.", "The values with spin–orbit coupling rest on a further run, with no atom moved. All the others leave it out.", "The hull is built from a list of measured and predicted phases of these elements, in the same method. Most of those were relaxed by a learned potential and then loosely by DFT, which in a few left the potential's cell as it was.", "The formation energy is relative to bcc Ra, hcp Be and rhombohedral Sb.", "Our list of phases has no other structure of this formula, so none was compared.", "Nearly all the compounds of Ra from which the hull is built are copies of like elements' compounds, so a missing competing phase is likelier than usual.", "Radium has no stable isotope, so this crystal is radioactive.", "Without spin–orbit coupling, a narrow gap in r²SCAN+rVV10 of a compound of Sb, Te, Hg or Tl can be too wide as well as too narrow.", "With spin–orbit coupling a gap in r²SCAN+rVV10 is usually too narrow, so it needn't be nearer the real one than the gap without."], "values": {"formation_energy_eV_per_atom": -0.841, "energy_above_hull_meV_per_atom": 36, "cohesive_energy_eV_per_atom": 3.41, "band_gap_eV": 0.8, "gap_is_direct": false, "least_direct_gap_eV": 0.86, "density_g_per_cm3": 6.48, "volume_Å3_per_atom": 36.11, "magnetic_order": "none", "formation_energy_with_spin_orbit_eV_per_atom": -0.844, "band_gap_with_spin_orbit_eV": 0.65, "least_direct_gap_with_spin_orbit_eV": 0.71, "dimensions_of_bonding": 3, "is_polar": false, "nearest_neighbours_Å": {"Be–Sb": 2.63, "Ra–Be": 3.43}, "neighbours": {"Ra": "2 Be at 3.43 Å and 6 Sb at 3.55 to 3.77 Å", "Be": "4 Sb at 2.63 Å, 4 Ra at 3.43 Å and 2 Be at 3.44 Å", "Sb": "2 Be at 2.63 Å (82° apart) and 6 Ra at 3.55 to 3.77 Å"}, "shortest_distances_of_other_pairs_Å": {"Sb–Sb": 3.98}, "lowest_mixture_of_other_formulas": [{"formula": "Ra5Sb4", "space_group": "Cmce", "share_of_atoms": 0.45, "formation_energy_eV_per_atom": -1.175, "structure_is_by_analogy": true}, {"formula": "Ra3Sb4", "space_group": "Fdd2", "share_of_atoms": 0.35, "formation_energy_eV_per_atom": -0.994, "structure_is_by_analogy": true}, {"formula": "Be", "share_of_atoms": 0.2}], "energy_above_that_mixture_meV_per_atom": 36}, "structure": {"cell": {"a": 7.304, "b": 14.356, "c": 6.887}, "sites": [["Ra", "8j", 0.1975, 0.3617, 0], ["Be", "4a", 0, 0, 0.25], ["Sb", "8j", 0.1859, 0.1015, 0]], "relaxed_in": "r²SCAN+rVV10", "before_relaxation": {"source": "a guess, made by putting other elements into another crystal's structure, with its cell estimated from like compounds, by learned potentials and a fit to DFT's volumes", "space_group": "Ibam", "cell": {"a": 7.515, "b": 14.668, "c": 7}, "sites": [["Ra", "8j", 0.1909, 0.3609, 0], ["Be", "4a", 0, 0, 0.25], ["Sb", "8j", 0.1807, 0.0984, 0]]}}, "notes_on_the_results": {"notes": ["The relaxed crystal is itself among the listed phases, one built by analogy with a form of Ba₂ZnSb₂.", "No moments survive from a start with parallel spins.", "The band gap is indirect, from a point near k = (0, 0, 0.2) to the zone-boundary point k = (0, 1, 0). The least direct gap lies at the zone-boundary point k = (0, 1, 0). Here k is in the reciprocal axes of the conventional cell."]}, "run_times": {"relaxation_and_ground_state": ["The learned potential PET-MAD, first guess at the structure, which DFT may not use (10 atoms): 14 s on 4 vCPUs (AMD EPYC).", "r²SCAN+rVV10 single point, 2 runs (10 atoms, 32 k-points): 68 s and 1.7 min (spin-polarised) on 4 vCPUs (Intel Xeon).", "r²SCAN+rVV10 relaxation, 2 runs (10 atoms): 22 s (120 k-points, 2 steps) and 86 s (48 k-points, 9 steps) on 16 vCPUs (Intel Xeon).", "r²SCAN+rVV10 single point with band energies, 2 runs (10 atoms, 72 k-points): 22 s (bands at 80 k-points) and 30 s (bands at 57 k-points) on 16 vCPUs (Intel Xeon).", "r²SCAN+rVV10+SOC single point with band energies, 2 runs (10 atoms, 32 k-points): 33 s (bands at 11 k-points) and 7.2 min (with a search for the band edges over many further k-points) on 16 vCPUs.", "Together these used 3.0 vCPU-hours."]}}